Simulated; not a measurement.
{"formula": "Ag3SbSe2S2", "space_group": "C2", "property": "dielectric response", "method": {"name": "r²SCAN perturbation theory for the field, and r²SCAN+rVV10 finite displacements for the vibrations, at 0 K", "program": "dft"}, "notes": ["In our tests on crystals that have gaps under 1.5 eV and no Pb or Bi, the electronic permittivity was up to 40% off.", "The indices and the reflectance, at normal incidence, hold well below the gap and above the vibrations, and the polarisability is by Clausius and Mossotti's relation. A single permittivity is a mean over directions, and the single index and the reflectance follow from the mean electronic permittivity. The principal indices are listed lowest first, and the birefringence is their spread.", "Tensors have x along a and y in the plane of a and b, and a Born tensor is that of the atom at its site's listed position, with a row for each direction of the field. An element's sites are numbered in the structure's order.", "The listed frequencies are harmonic, at Γ and transverse, with each degenerate set given once. Stability away from Γ wasn't calculated.", "The static permittivity is for a cell that keeps its shape, so it leaves out any part from a piezoelectric strain.", "The values leave out spin–orbit coupling.", "The remaining notes are on the crystal's structure and ground state.", "r²SCAN+rVV10 puts Cu's and Ag's filled d levels too high, so such a compound's gap is typically 0.6 to 1.1 eV too narrow, and can close."], "caution": "Some of these results are doubtful; see the notes after them.", "structure": {"cell": {"a": 12.639, "b": 5.698, "c": 6.149, "beta": 118.61}, "sites": [["Ag", "2a", 0, 0, 0], ["Ag", "4c", 0.2191, 0.3434, 0.2694], ["Sb", "2b", 0, 0.4438, 0.5], ["Se", "4c", 0.1435, 0.169, 0.8354], ["S", "4c", 0.1099, 0.6717, 0.3511]], "relaxed_in": "r²SCAN+rVV10", "starting_structure": "a calculated one from the Open Quantum Materials Database"}, "values": {"static_permittivity": 12.7, "electronic_permittivity": 9.78, "ionic_permittivity": 2.96, "refractive_index": 3.13, "principal_refractive_indices": [2.958, 3.086, 3.328], "birefringence": 0.37, "reflectance_below_the_gap": 0.266, "electronic_polarisability_Å3_per_formula_unit": 34.6, "static_permittivity_tensor": [[11.7, 0, 1.7], [0, 12.9, 0], [1.7, 0, 13.6]], "electronic_permittivity_tensor": [[9.31, 0, 1.0], [0, 9.53, 0], [1.0, 0, 10.5]], "born_charges_e": [{"site": "Ag1", "mean": 1.19, "tensor": [[1.04, 0, -0.09], [0, 1.41, 0], [-0.19, 0, 1.12]]}, {"site": "Ag2", "mean": 0.96, "tensor": [[0.83, -0.16, 0.15], [-0.16, 0.96, 0.18], [0.01, -0.02, 1.09]]}, {"site": "Sb", "mean": 3.12, "tensor": [[3.43, 0, -0.28], [0, 2.6, 0], [0.23, 0, 3.31]]}, {"site": "Se", "mean": -1.24, "tensor": [[-1.04, -0.31, -0.23], [-0.37, -0.96, 0], [-0.17, 0.14, -1.74]]}, {"site": "S", "mean": -1.87, "tensor": [[-2.03, -0.43, 0.26], [-0.94, -2.01, 0.27], [0.13, 0.12, -1.57]]}], "infrared_active_frequencies_cm-1": [39, 42, 49, 54, 57, 64, 81, 89, 109, 124, 140, 168, 175, 206, 208, 224, 229, 234, 244, 325, 339], "permittivity_that_each_adds": [0.43, 0.27, 0.01, 0.1, 0.05, 0.0, 0.36, 0.05, 0.05, 0.1, 0.17, 0.03, 0.14, 0.0, 0.24, 0.08, 0.28, 0.08, 0.07, 0.22, 0.24], "other_optical_frequencies_cm-1": [], "highest_polar_longitudinal_frequency_cm-1": 354}, "ground_state": {"method": "r²SCAN+rVV10", "program": "dft", "energy_above_hull_meV_per_atom": 42, "magnetic_order": "none"}, "notes_on_the_results": {"notes": ["The least direct gap is only 0.54 eV in r²SCAN, whose gaps are usually too narrow, so the electronic permittivity and the figures that follow from it may be too large. In our tests r²SCAN's ε∞ was 7% above measurement in GaAs, but 29% in Cu₂O, whose band edge has d states.", "Of the 2.96 that the ions add to the mean permittivity, 0.43 comes from the vibration at 39 cm⁻¹ (kinetic energy 69% Ag and 26% Se), 0.36 from that at 81 cm⁻¹ (62% Ag and 26% Se) and 0.28 from that at 229 cm⁻¹ (52% Se and 46% Sb). The polar vibrations' mean frequency, weighted by what each adds and taken over inverse squares, is 70 cm⁻¹.", "The lowest optical vibration's kinetic energy is 69% Ag and 26% Se, and the highest one's 76% S and 24% Sb.", "The remaining notes are on the crystal's structure and ground state.", "The crystal's relaxation moved far from the starting structure."], "on_the_method": {"known_error": "In our tests against measurements, in r²SCAN, electronic permittivities over 5, in transition metals' compounds, were typically 16% too high (12 crystals), and static ones under 20 in those compounds were 13% off (10, mostly measured at room temperature)."}}, "run_times": {"this_property": ["r²SCAN+rVV10 finite-difference Γ-point phonons with their ground state (8 atoms, 200 k-points): 3.0 min on 16 vCPUs (AMD EPYC).", "r²SCAN DFPT permittivity and Born charges with their ground state (8 atoms, 200 k-points, further k-points of its own for the field's response): 76 s on 16 vCPUs (AMD EPYC).", "Together these used 69 vCPU-minutes."]}}